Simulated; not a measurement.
{"formula": "Yb2Sn2O7", "space_group": "Fd-3m", "property": "magnetic ground state among collinear orders", "method": {"name": "r²SCAN", "program": "dft", "known_error": "On compounds of Ce, Yb and the actinides in our tests, it told rightly whether a magnet has a net moment or is an antiferromagnet in 29 of 41, and gave moments to 30 of 43 that have no magnetic order."}, "notes": ["The moments are spins alone, and a site's is that within a sphere whose radius is about 0.4 of its atom's shortest bond.", "A label such as O1 counts that element's sites, in the structure's order.", "The values with spin–orbit coupling rest on a further run, with no atom moved and the spins started along c. All the others leave it out.", "r²SCAN binds trivalent Yb too weakly, by about 0.6 eV for each Yb atom beyond its usual error, and divalent YbCl₂ by 0.4, in our tests against measurement. It also puts Yb's filled 4f levels too high, which narrows the gap of a compound of divalent Yb or closes it.", "Beside the open 4f shell of trivalent Ce, Eu or Yb, the gap in r²SCAN usually opens at the 4f levels, and was 4 to 8 times too narrow in our tests on five oxides.", "With spin–orbit coupling a gap in r²SCAN is usually too narrow, so it needn't be nearer the real one than the gap without."], "caution": "Some of these results are doubtful; see the notes after them.", "structure": {"origin_choice": 2, "cell": {"a": 10.319}, "sites": [["Yb", "16c", 0, 0, 0], ["Sn", "16d", 0.5, 0.5, 0.5], ["O", "8a", 0.125, 0.125, 0.125], ["O", "48f", 0.4104, 0.125, 0.125]], "relaxed_in": "r²SCAN", "starting_structure": "a calculated one from the Materials Project"}, "values": {"magnetic_order": "ferromagnetic", "kind_of_order_is_decided_in_this_method": false, "net_moment_μB_per_formula_unit": 2.0, "magnetisation_T": 0.17, "site_moments_μB": {"Yb": 0.9, "O1": 0.07}, "with_spin_orbit": {"sizes_of_spin_moments_μB": {"Yb": 0.83}, "net_spin_moment_μB_per_formula_unit": 1.84}, "without_it_on_the_same_k_points": {"sizes_of_spin_moments_μB": {"Yb": 0.9}, "net_spin_moment_μB_per_formula_unit": 2.0}, "list_of_orders": [{"order": "spins opposed in 1/3 of the Yb–Yb pairs at 3.65 Å and 2/3 at 6.32 Å", "energy_meV_per_magnetic_atom": -0.1}, {"order": "parallel spins", "energy_meV_per_magnetic_atom": 0}, {"order": "spins opposed in 2/3 of the Yb–Yb pairs at 3.65 Å and 1/3 at 6.32 Å", "energy_meV_per_magnetic_atom": 0.1}, {"order": "spins opposed in half of the Yb–Yb pairs at 3.65 Å and half at 6.32 Å", "energy_meV_per_magnetic_atom": 0.5}]}, "measured": ["The measured magnetic order is ferromagnetic, with moments slightly splayed about a fourfold axis, at 0.052 K, by neutron diffraction, on a powder (Yaouanc et al., Physical Review Letters, 2013).", "The measured ordered moment of its Yb atoms is 1.1 μB, at 0.052 K, by neutron diffraction, on a powder (Yaouanc et al., Physical Review Letters, 2013). In Yb the orbital moment adds to the spin and is the larger, so the measured moment can't be compared with a calculated spin, and any nearness of the two is chance.", "A real order can be non-collinear, or repeat over a longer distance than any of the few arrangements that are calculated.", "An ordered moment that is measured by neutrons includes the orbital part, and in an antiferromagnet is lowered by zero-point fluctuations of the spins, while a calculated one is the spin within a sphere."], "ground_state": {"method": "r²SCAN", "program": "dft", "energy_above_hull_meV_per_atom": 0}, "notes_on_the_results": {"notes": ["By their coarse meshes of k-points, the list's energies can be several meV off.", "The lowest orders that were compared lie within 1 meV per magnetic atom of each other, so in this method the crystal would order only below about 10 K, if at all, unless other pairs of spins couple more strongly.", "The magnetic order is undecided, since the lowest states are too close to rank with confidence. One of them has opposed spins and no net moment, and the values are for another.", "No state is clearly lower than this one, of those found from six collinear starts. The list's distances and energies, per Yb, are from rougher runs with fewer k-points, on the structure relaxed from parallel spins. With the full k-points, and relaxed only where that promised a gain, the best other state lies 0.1 meV per Yb lower. That is so slight that parallel spins are shown by convention. The gap depends on the order: in r²SCAN and on the same k-points, another state, with opposed spins and no net moment, has a gap that is 0.10 eV wider. In the rougher runs, an opposed order at +0.1 meV per Yb has a gap in r²SCAN that is 0.15 eV wider than parallel spins'. The list leaves out further states, from +0.7 up."]}}